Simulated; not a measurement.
{"material": "amorphous SiO₂/largely crystalline HfO₂ with an oxide layer of 75% V and 25% Zr", "family": "dipole layers between amorphous silica and largely crystalline hafnia", "design": {"dopant": "Zr", "codopant": "V", "share": 75}, "added_cations_1e14_per_cm2": {"V": 5.44, "Zr": 1.81}, "method": "Learned potentials made this structure. NEP89 quenched the two films, and PET-MAD relaxed them, and then, with every mass set to 25 u, melted the middle of the stack at 5000 K, held it at 3200 K for 4.5 ps, cooled it to 1400 K in 9 ps and then to 100 K, and relaxed it. r²SCAN at 500 eV (PAW, Γ point, dipole correction) then relaxed it for up to 12 steps, towards 0.12 eV/Å. Atoms tagged 0 stayed where the potentials put them, and those tagged 2 moved as one body. The undoped stacks' and crystalline oxides' values were calculated beforehand in the DFT code, with the same PAW files. A threshold shift is the vacuum step of a blank, which is the same stack with a layer of HfO₂, less this stack's.", "check_against_measurements": "This method missed its check: for six elements, differences between mean shifts were 0.32 V off, where 0.25 was allowed and predicting no change gives 0.44. That supports a large change's direction, and not its size. The other quantities are unchecked. No measured shift was compared for V. No measured shift was compared for Zr.", "limits": "There is no silicon channel, gate metal or fixed charge, and the layer was put at the interface by hand. The potentials have no explicit long-range electrostatics. PET-MAD's energies favour large dipoles more than r²SCAN's do, so it probably exaggerates differences between layers. The slab's free faces can set its gap. The melt's height is fixed by an assumed volume for each oxide, which the added thickness mostly repeats.", "note": "This is one small glass. Its step scatters from glass to glass by 0.6 to 1.2 V, depending on the layer, so only the mean of many is a prediction. A state's shares are as the DFT code divides it among the atoms, and another division would give other shares.", "zero_of_the_shifts": "The blank only adds HfO₂ to HfO₂, which should shift nothing, yet its vacuum step lies 0.26 ± 0.05 V from that of the stack with no layer, for an unknown cause. So the zero of these shifts is unsure by about that much, and those from the blank were mostly more negative than the measured ones. This layer's mean shift is negative from the blank and positive from the stack with no layer, so the calculation doesn't show which way it moves a threshold.", "threshold_shift_of_all_cells_V": {"mean": -0.141, "standard_error": 0.065, "cells": 125, "mean_from_the_stack_with_no_layer": 0.126}, "r2SCAN": {"vacuum_step_hafnia_less_silica_eV": -1.776, "slab_gap_eV": 1.965, "highest_filled_state_shares": {"Si": 0.04, "O": 0.96, "Hf": 0.0, "V": 0.0, "Zr": 0.0}, "lowest_empty_state_shares": {"Si": 0.01, "O": 0.27, "Hf": 0.02, "V": 0.71, "Zr": 0.0}, "threshold_shift_V": 1.155, "largest_force_left_eV_per_angstrom": 0.105, "dopants": {"V": {"effective_coordination_number": 3.7, "oxygen_bond_angstrom": 1.705, "share_of_its_oxygens_on_Si": 0.14, "share_of_its_oxygens_on_Hf": 0.55}, "Zr": {"effective_coordination_number": 4.61, "oxygen_bond_angstrom": 2.041, "share_of_its_oxygens_on_Si": 0.4, "share_of_its_oxygens_on_Hf": 0.3}}, "Si_O_Si_bridges": 43, "oxygens_on_one_Si": 10, "O_O_bonds": 0}, "structure_from_the_learned_potentials": {"cell_angstrom": [10.5, 10.5, 30.0], "elements": "Si O O Si Si O O O O Si O O O Si O Si O Si O O O O Si O Si Si Si Si O O Si O O O Si Si Si Si O O O O Si O O O Si O O O O O O O O Si O O O O O O O O O Si O Si O Si O Si O O O Hf O O Hf O Hf Hf Hf O O Hf Hf O Hf O O O Hf O Hf O O O O O Hf Hf O O Hf O Hf O O O O O O Hf Hf O O Hf O O O O O Hf O Hf O O O Hf O Hf O O O Hf Hf O O Hf O O O O O O O O V O O O O O V Zr O O Zr O V V O O O V O O V O O", "tags": "011110101110101011011100011100110011010010000101001111111101111000100001212211212121211222211211112122212211112111122122121122222212211212112121111111111111111111111111111", "positions_angstrom": [[6.169, 8.598, 8.566], [10.287, 10.324, 12.294], [9.67, 3.151, 9.895], [9.376, 9.943, 11.047], [7.232, 6.15, 11.648], [3.147, 6.063, 6.807], [3.849, 7.556, 12.584], [7.966, 6.501, 6.064], [5.318, 8.544, 10.002], [7.049, 8.923, 12.831], [10.192, 3.373, 12.503], [3.481, 0.656, 8.227], [7.244, 7.287, 12.844], [1.668, 5.991, 7.497], [5.618, 9.569, 12.396], [1.436, 3.488, 6.198], [2.031, 9.639, 13.303], [1.062, 0.451, 13.062], [7.749, 8.847, 8.758], [2.148, 3.625, 13.972], [5.482, 0.81, 10.22], [1.513, 7.616, 11.528], [9.06, 3.06, 6.544], [9.16, 4.525, 7.188], [2.323, 1.757, 8.414], [9.74, 4.2, 11.168], [4.221, 5.991, 12.206], [1.682, 6.281, 10.591], [2.502, 4.258, 5.185], [5.231, 5.897, 5.407], [8.693, 7.78, 9.475], [8.307, 4.904, 11.645], [0.892, 1.212, 8.936], [1.892, 6.64, 8.977], [4.996, 9.882, 10.936], [0.117, 8.713, 16.936], [6.396, 6.218, 6.551], [2.324, 8.099, 12.868], [6.425, 4.864, 7.488], [9.197, 1.808, 7.577], [8.04, 3.672, 16.935], [5.918, 7.503, 7.407], [6.14, 3.351, 6.911], [2.119, 2.193, 6.862], [5.834, 2.175, 7.981], [2.944, 2.408, 9.825], [3.899, 4.96, 5.834], [3.442, 10.388, 11.079], [10.445, 3.09, 5.603], [4.702, 3.563, 6.162], [1.866, 7.247, 14.177], [1.72, 1.487, 12.002], [0.352, 5.342, 10.771], [0.614, 1.398, 14.325], [5.677, 5.728, 11.501], [3.137, 1.526, 11.236], [4.186, 2.283, 12.217], [9.133, 0.618, 9.974], [7.493, 2.953, 6.029], [4.285, 5.099, 13.545], [7.648, 6.936, 10.329], [9.853, 8.592, 10.244], [0.394, 10.092, 16.181], [9.209, 6.753, 8.395], [0.376, 6.528, 6.576], [5.028, 0.92, 8.645], [7.961, 9.555, 11.674], [9.854, 1.72, 9.059], [5.696, 10.062, 8.145], [9.309, 6.097, 6.947], [1.32, 4.409, 7.558], [0.81, 6.46, 15.075], [7.274, 10.056, 22.997], [7.16, 7.559, 16.241], [2.02, 2.32, 24.763], [5.524, 3.691, 23.288], [3.076, 10.042, 16.979], [7.654, 5.439, 20.017], [3.776, 6.275, 24.39], [1.997, 6.211, 21.125], [2.023, 3.69, 23.29], [7.105, 7.12, 20.837], [9.023, 8.942, 23.29], [1.998, 3.549, 20.956], [5.526, 5.13, 24.814], [5.553, 9.833, 19.407], [0.148, 1.832, 20.532], [7.272, 7.53, 22.806], [0.276, 6.277, 24.39], [0.271, 7.529, 22.806], [9.023, 7.571, 24.763], [3.966, 7.091, 16.512], [3.73, 1.976, 17.229], [5.525, 10.38, 24.813], [3.661, 7.423, 20.677], [4.116, 3.191, 19.047], [5.545, 0.806, 20.912], [7.05, 8.054, 19.002], [2.021, 7.57, 24.765], [8.776, 8.381, 21.052], [2.023, 8.941, 23.292], [7.275, 6.276, 24.39], [3.768, 7.529, 22.807], [10.379, 7.521, 15.862], [0.274, 1.027, 24.388], [0.274, 10.054, 23.0], [8.994, 9.647, 19.582], [5.241, 6.086, 20.657], [2.298, 8.91, 20.973], [0.27, 5.046, 19.376], [0.27, 2.278, 22.804], [3.071, 5.692, 18.857], [5.514, 8.612, 21.116], [8.877, 4.15, 18.858], [7.353, 1.84, 20.769], [9.024, 10.38, 24.814], [3.767, 2.278, 22.804], [7.536, 9.628, 16.2], [0.275, 4.806, 23.001], [2.024, 10.379, 24.814], [2.076, 1.054, 20.627], [5.521, 2.321, 24.759], [7.376, 0.248, 19.225], [2.194, 9.89, 19.178], [2.026, 5.128, 24.815], [3.774, 1.027, 24.388], [9.021, 2.321, 24.759], [3.774, 4.805, 23.0], [5.521, 7.571, 24.762], [9.024, 3.692, 23.288], [6.017, 5.621, 17.822], [7.274, 1.028, 24.387], [3.773, 10.054, 23.0], [9.978, 2.455, 18.655], [3.956, 8.512, 19.006], [5.523, 8.942, 23.289], [5.657, 4.462, 19.502], [7.269, 2.281, 22.803], [5.516, 3.372, 21.229], [3.874, 1.98, 20.671], [9.025, 5.13, 24.814], [7.129, 3.081, 19.234], [7.275, 4.807, 22.998], [5.782, 9.678, 17.239], [9.05, 0.686, 21.042], [8.791, 5.995, 17.755], [3.036, 5.545, 11.145], [5.87, 1.996, 17.146], [3.199, 5.673, 17.025], [4.535, 9.248, 14.954], [10.487, 3.323, 15.717], [0.236, 0.06, 19.296], [6.383, 2.948, 14.712], [3.85, 4.199, 16.591], [4.254, 8.95, 16.469], [4.37, 3.145, 13.956], [1.122, 8.405, 18.153], [3.982, 0.622, 18.993], [0.126, 1.539, 16.561], [7.459, 9.48, 14.295], [7.145, 2.475, 16.173], [0.524, 3.557, 14.068], [8.319, 1.055, 16.207], [3.758, 1.845, 15.308], [9.067, 9.029, 17.539], [7.302, 6.745, 17.685], [1.806, 1.8, 17.585], [1.645, 5.722, 16.325], [1.796, 5.019, 20.008], [9.085, 3.28, 21.001], [0.068, 5.344, 14.208]]}, "structure_after_r2SCAN": {"cell_angstrom": [10.5, 10.5, 30.0], "elements": "Si O O Si Si O O O O Si O O O Si O Si O Si O O O O Si O Si Si Si Si O O Si O O O Si Si Si Si O O O O Si O O O Si O O O O O O O O Si O O O O O O O O O Si O Si O Si O Si O O O Hf O O Hf O Hf Hf Hf O O Hf Hf O Hf O O O Hf O Hf O O O O O Hf Hf O O Hf O Hf O O O O O O Hf Hf O O Hf O O O O O Hf O Hf O O O Hf O Hf O O O Hf Hf O O Hf O O O O O O O O V O O O O O V Zr O O Zr O V V O O O V O O V O O", "tags": "011110101110101011011100011100110011010010000101001111111101111000100001212211212121211222211211112122212211112111122122121122222212211212112121111111111111111111111111111", "positions_angstrom": [[6.169, 8.598, 8.566], [10.215, 10.143, 12.31], [9.596, 3.151, 9.816], [9.272, 9.884, 11.057], [7.133, 6.072, 11.539], [3.147, 6.063, 6.807], [3.786, 7.38, 12.59], [7.966, 6.501, 6.064], [5.287, 8.527, 9.978], [6.916, 8.857, 12.756], [10.079, 3.213, 12.372], [3.481, 0.656, 8.227], [7.186, 7.245, 12.683], [1.668, 5.991, 7.497], [5.469, 9.489, 12.371], [1.436, 3.488, 6.198], [2.022, 9.505, 13.254], [1.01, 0.272, 13.015], [7.749, 8.847, 8.758], [1.946, 3.409, 14.039], [5.444, 0.791, 10.23], [1.462, 7.507, 11.514], [9.06, 3.06, 6.544], [9.16, 4.525, 7.188], [2.323, 1.757, 8.414], [9.67, 4.162, 11.094], [4.136, 5.817, 12.191], [1.642, 6.198, 10.556], [2.502, 4.258, 5.185], [5.231, 5.897, 5.407], [8.601, 7.71, 9.475], [8.266, 4.883, 11.569], [0.892, 1.212, 8.936], [1.892, 6.64, 8.977], [4.922, 9.856, 10.895], [-0.189, 8.372, 16.828], [6.396, 6.218, 6.551], [2.277, 7.954, 12.85], [6.425, 4.864, 7.488], [9.197, 1.808, 7.577], [7.767, 3.295, 16.895], [5.918, 7.503, 7.407], [6.14, 3.351, 6.911], [2.119, 2.193, 6.862], [5.834, 2.175, 7.981], [2.897, 2.403, 9.841], [3.899, 4.96, 5.834], [3.362, 10.337, 10.99], [10.445, 3.09, 5.603], [4.702, 3.563, 6.162], [1.749, 7.136, 14.167], [1.618, 1.353, 11.972], [0.308, 5.272, 10.725], [0.522, 1.141, 14.301], [5.6, 5.58, 11.505], [3.036, 1.457, 11.209], [4.061, 2.187, 12.225], [9.178, 0.578, 9.983], [7.493, 2.953, 6.029], [4.132, 4.914, 13.517], [7.46, 6.819, 10.165], [9.694, 8.463, 10.369], [0.077, 9.801, 16.178], [9.209, 6.753, 8.395], [0.376, 6.528, 6.576], [5.028, 0.92, 8.645], [7.82, 9.642, 11.687], [9.854, 1.72, 9.059], [5.696, 10.062, 8.145], [9.309, 6.097, 6.947], [1.32, 4.409, 7.558], [0.643, 6.275, 14.929], [6.927, 9.412, 22.874], [6.861, 7.182, 16.134], [1.674, 1.677, 24.639], [5.178, 3.048, 23.164], [2.772, 9.695, 16.835], [7.345, 4.871, 19.934], [3.429, 5.632, 24.267], [1.739, 5.566, 21.047], [1.677, 3.047, 23.166], [6.778, 6.548, 20.701], [8.676, 8.298, 23.166], [1.622, 2.939, 20.792], [5.18, 4.486, 24.69], [5.219, 9.276, 19.324], [-0.159, 1.283, 20.431], [6.926, 6.886, 22.682], [-0.071, 5.633, 24.267], [-0.076, 6.885, 22.682], [8.677, 6.928, 24.64], [3.742, 6.722, 16.422], [3.414, 1.302, 17.058], [5.179, 9.736, 24.689], [3.36, 6.806, 20.545], [3.789, 2.62, 18.885], [5.219, 0.23, 20.805], [6.709, 7.533, 18.885], [1.674, 6.926, 24.642], [8.431, 7.821, 20.939], [1.676, 8.297, 23.168], [6.929, 5.633, 24.266], [3.422, 6.885, 22.683], [10.104, 7.243, 15.686], [-0.073, 0.384, 24.264], [-0.073, 9.411, 22.876], [8.675, 9.126, 19.505], [4.925, 5.496, 20.494], [1.937, 8.259, 20.885], [-0.053, 4.598, 19.308], [-0.077, 1.635, 22.68], [2.738, 5.16, 18.723], [5.166, 8.013, 21.006], [8.586, 3.657, 18.782], [7.025, 1.279, 20.637], [8.677, 9.736, 24.69], [3.421, 1.635, 22.68], [7.232, 9.26, 16.182], [-0.071, 4.162, 22.877], [1.678, 9.735, 24.69], [1.758, 0.464, 20.56], [5.174, 1.678, 24.635], [7.046, -0.297, 19.098], [1.868, 9.292, 19.172], [1.68, 4.485, 24.691], [3.428, 0.384, 24.265], [8.674, 1.678, 24.636], [3.428, 4.161, 22.876], [5.175, 6.928, 24.638], [8.678, 3.049, 23.164], [5.717, 5.134, 17.713], [6.928, 0.384, 24.263], [3.426, 9.411, 22.876], [9.737, 1.991, 18.579], [3.615, 7.967, 18.911], [5.177, 8.299, 23.165], [5.34, 3.871, 19.329], [6.923, 1.637, 22.679], [5.175, 2.793, 21.083], [3.547, 1.425, 20.532], [8.678, 4.486, 24.69], [6.841, 2.534, 19.118], [6.928, 4.164, 22.874], [5.424, 9.251, 17.155], [8.709, 0.131, 20.933], [8.493, 5.586, 17.701], [2.966, 5.414, 11.106], [5.556, 1.622, 17.035], [2.942, 5.292, 16.888], [4.305, 8.875, 14.833], [9.985, 3.087, 15.438], [-0.071, -0.481, 19.238], [6.163, 2.645, 14.66], [3.633, 3.918, 16.324], [3.941, 8.553, 16.32], [4.127, 2.96, 14.003], [0.83, 7.944, 17.996], [3.624, 0.045, 18.935], [-0.141, 1.276, 16.301], [7.244, 9.261, 14.287], [6.866, 2.108, 16.105], [0.305, 3.436, 13.963], [8.012, 0.689, 16.143], [3.577, 1.427, 15.161], [8.764, 8.598, 17.445], [6.988, 6.277, 17.538], [1.524, 1.713, 17.232], [1.404, 5.427, 16.15], [1.484, 4.443, 19.873], [8.744, 2.707, 20.915], [-0.066, 5.21, 13.975]]}, "run_times": ["melt and quench of 2 cells with the learned potential PET-MAD, 64 runs (171 atoms): 2,370 to 6,006 s each on 4 vCPUs (AMD EPYC, Intel Xeon).", "r²SCAN relaxation, 128 runs (171 atoms): 114 to 1,258 s each on 16 vCPUs (AMD EPYC, Intel Xeon).", "HSE06 single point, 3 runs (171 atoms): 1,173 to 1,382 s each on 16 vCPUs (Intel Xeon)."]}